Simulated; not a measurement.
{"formula": "NiCu2Zn3", "space_group": "P4/mmm", "property": "magnetic ground state among collinear orders", "method": {"name": "r²SCAN", "program": "dft", "known_error": "On metals of V to Ni other than oxides and halides in our tests, it told rightly whether a magnet has a net moment or is an antiferromagnet in 82 of 96, made strong magnets' net moments 14% too large on average, and gave moments to 13 of 22 that have no magnetic order. Its competing phases and elements may have used any of our builds. Put on one zero, their energies agreed within 0.13 meV per atom in nine of ten, but about one magnetic run in fifty ended in another state."}, "notes": ["The moments are spins alone, and a site's is that within a sphere whose radius is about 0.4 of its atom's shortest bond.", "The polarisation is averaged over about 0.1 eV.", "Moments that are too large can reverse the polarisation's sign, as they do in iron.", "In our tests r²SCAN made most magnetic metals' net moments too large, a few by over half. A weak moment can be several times too large, and even a large one may not be real."], "caution": "Some of these results are doubtful; see the notes after them.", "structure": {"cell": {"a": 2.7, "c": 10.012}, "sites": [["Ni", "1a", 0, 0, 0], ["Cu", "2g", 0, 0, 0.3296], ["Zn", "1d", 0.5, 0.5, 0.5], ["Zn", "2h", 0.5, 0.5, 0.1585]], "relaxed_in": "r²SCAN", "starting_structure": "a calculated one from the Alexandria database"}, "values": {"magnetic_order": "ferromagnetic", "kind_of_order_is_decided_in_this_method": false, "net_moment_μB_per_formula_unit": 0.12, "magnetisation_T": 0.019, "site_moments_μB": {"Ni": 0.14}, "spin_polarisation_at_fermi_level_percent": 5, "list_of_orders": [{"order": "parallel spins", "energy_meV_per_magnetic_atom": 0}, {"order": "no moments", "energy_meV_per_magnetic_atom": 5.8}]}, "ground_state": {"method": "r²SCAN", "program": "dft", "energy_above_hull_meV_per_atom": 7}, "notes_on_the_results": {"notes": ["By their coarse meshes of k-points, the list's energies can be several meV off.", "The magnetic order is undecided, since the lowest states are too close to rank with confidence. The values are for one of them. DFT often gives a metal weak moments that the real one lacks, so this one's may not be real.", "No state is clearly lower than this one, of those found from seven collinear starts. The list's distances and energies, per Ni, are from rougher runs with fewer k-points, on the structure relaxed from parallel spins. With the full k-points, and relaxed only where that promised a gain, the best other state lies 1.2 meV per Ni higher. One rougher run, whose opposed spins are slight within the atomic spheres, ended 0.8 meV per Ni below parallel spins, and isn't counted among the other states."]}}